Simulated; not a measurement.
{"material": "BaHf₀.₅Sn₀.₅O₃/BaZr₀.₅Sn₀.₅O₃ on BaHf₀.₅Sn₀.₅O₃(001)", "family": "junctions of perovskite oxides", "design": {"substrate": "BaHf0.5Sn0.5O3", "face": "001", "first": "BaHf0.5Sn0.5O3", "second": "BaZr0.5Sn0.5O3"}, "junction": "BaHf₀.₅Sn₀.₅O₃/BaZr₀.₅Sn₀.₅O₃ on BaHf₀.₅Sn₀.₅O₃(001)", "structure": "perovskite", "substrate": "BaHf₀.₅Sn₀.₅O₃", "face": "(001)", "method": {"program": "dft", "version": "0.2.0 for most permittivities and relaxations of superlattices", "settings": "PAW at 520 eV. Each layer is relaxed in r²SCAN as a strained bulk crystal. Its band edges are those of a dielectric-dependent hybrid, which is PBE0 with its share of exact exchange set once to the inverse of the layer's electronic permittivity in r²SCAN. r²SCAN adds the shifts from a finer k-mesh and from spin–orbit coupling. The potentials at the atoms of an r²SCAN superlattice line up the two layers, whose middles are held while the interfaces relax, and the barriers are the mean of its two interfaces'."}, "check_against_measurements": {"summary": "The barrier for holes was compared with five measured junctions (Schafranek et al., 2011; Treske et al., 2015; Baniecki et al., 2017; Kim et al., 2019; Hoffmann et al., 2026), which are too few for a verdict. Two of the five are photoemission values that their authors think 0.3 and 0.4 eV too small, and two more junctions were left out since laboratories disagree. Its mean error was 0.58 eV in a value, more than the measured values' mean size of 0.34 eV, and 0.43 eV in a change between two junctions, which beats predicting no change (0.73 eV) only through one of the five. Two barriers calculated as 1.1 eV were measured as 0.16 and 0.30 eV, and one calculated as −0.54 eV as 0.15 eV. HSE06, which hadn't been chosen beforehand, did better on the same five, with 0.37 eV in a value and 0.16 eV in a change. The barrier for electrons did worse than predicting no change, with a mean error of 1.2 eV on six junctions, whose values were derived from valence offsets and gaps, or from tunnelling fits that their authors call underestimates (Kim et al., 2017 and 2019; Cho et al., 2021). Alloys and the gaps are unchecked.", "properties": {"barrier for holes": {"bar": "missed, with too few cases, an error in a change of 0.43 eV, against a bar of 0.35 and 0.73 for predicting no change, and an error in a value of 0.58 eV, against a bar of 0.17", "least_change_taken_as_resolved": "0.75 eV"}}, "failed": {"barrier for electrons": "an error in a change of 0.83 eV, against a bar of 0.13 and 0.27 for predicting no change"}}, "warnings": "An alloy is one small ordered cell, the interfaces are undoped, and the atoms don't vibrate. Whether a layer could be grown, or would relax its strain, separate or take another structure, is untested. Each bulk layer keeps a centre of inversion, so a ferroelectric is calculated unpolarised. The superlattice's free planes can polarise. In five junctions with a titanate, barring their moves in the plane changed the r²SCAN line-up by up to 0.05 eV. Relaxed in the DFT code's r²SCAN, eleven alloys' lattice constants lay from 0.1% below to 0.8% above the interpolated ones, so an alloy's strains can be out by that much. Two B cations in equal amounts are in rock-salt order, whose gap may be far from a random alloy's. The layers share an AO plane at one interface and a BO₂ plane at the other, and the barriers are the mean of the two. Those planes leave no charge even where the cations' valences differ, so any electron gas is left out.", "definitions": "The barrier for electrons is the second layer's conduction edge less the first's, and that for holes is the first's valence edge less the second's. Of the four methods, the last is the result, and the only one that the check against measurements speaks of. The substrate only sets the lattice in the plane. Strain is positive under tension, against a lattice that in an alloy is interpolated linearly between calculated ones.", "barriers_from_the_first_layer_into_the_second_eV": {"r²SCAN": {"electrons": -0.01, "holes": 0.005}, "HSE06": {"electrons": 0.075, "holes": 0.007}, "dielectric-dependent hybrid": {"electrons": 0.071, "holes": -0.017}, "that hybrid with spin–orbit coupling": {"electrons": 0.069, "holes": -0.017}}, "calculated_alignment": "between straddling and staggered, as one barrier is under 0.1 eV", "layers": [{"material": "BaHf₀.₅Sn₀.₅O₃", "is_an_ordered_model_of_an_alloy": true, "strains_along_the_cell_vectors_in_the_plane_percent": [0.0, 0.0], "principal_strains_in_the_plane_percent": [0.0, 0.0], "strain_along_the_growth_percent": -0.09, "mean_bonds_A": {"Hf–O": 2.081, "Sn–O": 2.072}, "mean_B_O_B_angles_degrees": {"in the plane": 179.8, "across the plane": 179.8}, "electronic_permittivity_r2scan": 4.21, "share_of_exact_exchange": 0.238, "orbitals_of_the_edges_r2scan": {"valence": {"O 2p": 1.0}, "conduction": {"O 2s": 0.255, "O 2p": 0.144, "Hf 5s": 0.005, "Hf 6s": 0.109, "Sn 5s": 0.32, "Ba 5s": 0.02, "Ba 6s": 0.147}}, "gap_eV": {"r²SCAN": 4.837, "HSE06": 5.816, "dielectric-dependent hybrid": 6.438, "that hybrid with spin–orbit coupling": 6.44}, "structure_before_relaxing_A": {"symbols": ["O", "O", "O", "O", "O", "O", "O", "O", "O", "O", "O", "O", "Hf", "Sn", "Sn", "Hf", "Ba", "Ba", "Ba", "Ba"], "cell": [[5.875, 0.0, 0.0], [0.0, 5.875, 0.0], [0.0, 0.0, 8.308]], "positions": [[1.321875, 1.615625, -0.207713], [4.259375, 1.321875, 0.207713], [1.615625, 4.553125, -0.207713], [4.553125, 4.259375, 0.207713], [0.293732, 0.0, 2.077], [2.643768, 2.9375, 2.077], [1.321875, 1.615625, 4.361713], [4.259375, 1.321875, 3.946287], [1.615625, 4.553125, 4.361713], [4.553125, 4.259375, 3.946287], [-0.293732, 0.0, 6.231], [3.231232, 2.9375, 6.231], [0.0, 0.0, 0.0], [2.9375, 2.9375, 0.0], [0.0, 0.0, 4.154], [2.9375, 2.9375, 4.154], [2.9375, 0.0, 2.077], [0.0, 2.9375, 2.077], [2.9375, 0.0, 6.231], [0.0, 2.9375, 6.231]]}, "structure_after_relaxing_A": {"symbols": ["O", "O", "O", "O", "O", "O", "O", "O", "O", "O", "O", "O", "Hf", "Sn", "Sn", "Hf", "Ba", "Ba", "Ba", "Ba"], "cell": [[5.875, 0.0, 0.0], [0.0, 5.875, 0.0], [0.000348, 0.0, 8.300506]], "positions": [[1.472861, 1.471015, 8.297881], [4.403909, 1.47249, 0.002609], [1.471438, 4.40251, 8.297897], [4.402486, 4.403985, 0.002626], [0.003524, -3e-06, 2.079483], [2.93415, 2.937497, 2.07077], [1.466583, 1.46501, 4.152863], [4.410188, 1.466485, 4.147627], [1.46516, 4.408515, 4.152879], [4.408765, 4.40999, 4.147644], [5.871824, 3e-06, 6.221024], [2.941198, 2.937503, 6.229736], [0.0, 0.0, 0.0], [2.9375, 2.9375, 0.0], [0.000174, 0.0, 4.150253], [2.937674, 2.9375, 4.150253], [2.937422, -0.000229, 2.075018], [0.000252, 2.937271, 2.075235], [2.937926, 0.000229, 6.225488], [9.6e-05, 2.937729, 6.225271]]}}, {"material": "BaZr₀.₅Sn₀.₅O₃", "is_an_ordered_model_of_an_alloy": true, "strains_along_the_cell_vectors_in_the_plane_percent": [-0.34, -0.34], "principal_strains_in_the_plane_percent": [-0.34, -0.34], "strain_along_the_growth_percent": 0.11, "mean_bonds_A": {"Zr–O": 2.092, "Sn–O": 2.068}, "mean_B_O_B_angles_degrees": {"in the plane": 180.0, "across the plane": 179.9}, "electronic_permittivity_r2scan": 4.27, "share_of_exact_exchange": 0.234, "orbitals_of_the_edges_r2scan": {"valence": {"O 2p": 1.0}, "conduction": {"O 2s": 0.171, "O 2p": 0.119, "Zr 5s": 0.008, "Zr 4d": 0.289, "Sn 5s": 0.407, "Ba 5p": 0.005}}, "gap_eV": {"r²SCAN": 4.832, "HSE06": 5.898, "dielectric-dependent hybrid": 6.493, "that hybrid with spin–orbit coupling": 6.492}, "structure_before_relaxing_A": {"symbols": ["O", "O", "O", "O", "O", "O", "O", "O", "O", "O", "O", "O", "Zr", "Sn", "Sn", "Zr", "Ba", "Ba", "Ba", "Ba"], "cell": [[5.875, 0.0, 0.0], [0.0, 5.875, 0.0], [0.0, 0.0, 8.353015]], "positions": [[1.321875, 1.615625, -0.208845], [4.259375, 1.321875, 0.208845], [1.615625, 4.553125, -0.208845], [4.553125, 4.259375, 0.208845], [0.293722, 0.0, 2.088254], [2.643778, 2.9375, 2.088254], [1.321875, 1.615625, 4.385353], [4.259375, 1.321875, 3.967662], [1.615625, 4.553125, 4.385353], [4.553125, 4.259375, 3.967662], [-0.293722, 0.0, 6.264761], [3.231222, 2.9375, 6.264761], [0.0, 0.0, 0.0], [2.9375, 2.9375, 0.0], [0.0, 0.0, 4.176508], [2.9375, 2.9375, 4.176508], [2.9375, 0.0, 2.088254], [0.0, 2.9375, 2.088254], [2.9375, 0.0, 6.264761], [0.0, 2.9375, 6.264761]]}, "structure_after_relaxing_A": {"symbols": ["O", "O", "O", "O", "O", "O", "O", "O", "O", "O", "O", "O", "Zr", "Sn", "Sn", "Zr", "Ba", "Ba", "Ba", "Ba"], "cell": [[5.875, 0.0, 0.0], [0.0, 5.875, 0.0], [-0.000111, 0.0, 8.345422]], "positions": [[1.477355, 1.477367, 8.344659], [4.397637, 1.477473, 0.000832], [1.477252, 4.397527, 8.34459], [4.397533, 4.397633, 0.000763], [0.000957, 1.4e-05, 2.097553], [2.936487, 2.937514, 2.075157], [1.460081, 1.460027, 4.173543], [4.414911, 1.460133, 4.171948], [1.459978, 4.414867, 4.173474], [4.414808, 4.414973, 4.171879], [5.873931, -1.4e-05, 6.247868], [2.938402, 2.937486, 6.270264], [0.0, -0.0, 0.0], [2.9375, 2.9375, 0.0], [-5.6e-05, -0.0, 4.172711], [2.937444, 2.9375, 4.172711], [2.937417, -6.6e-05, 2.086339], [2.7e-05, 2.937434, 2.086372], [2.937472, 6.6e-05, 6.259083], [-0.000139, 2.937566, 6.25905]]}}], "superlattice": {"thicknesses_A": {"BaHf₀.₅Sn₀.₅O₃": 22.8, "BaZr₀.₅Sn₀.₅O₃": 27.1}, "atoms_held": [1, 3, 6, 8, 11, 14, 17, 20, 23, 26, 29, 31, 34, 36, 39, 42, 45, 48, 51, 53, 56, 59, 63, 66, 70, 73, 76, 79, 82, 85, 89, 92, 95, 98, 102, 105, 108, 111, 115, 118], "structure_before_relaxing_A": {"symbols": ["O", "O", "O", "O", "O", "O", "O", "O", "O", "O", "O", "O", "O", "O", "O", "O", "O", "O", "O", "O", "O", "O", "O", "O", "O", "O", "O", "O", "O", "O", "O", "O", "O", "Hf", "Hf", "Hf", "Sn", "Sn", "Sn", "Sn", "Sn", "Hf", "Hf", "Hf", "Ba", "Ba", "Ba", "Ba", "Ba", "Ba", "Ba", "Ba", "Ba", "Ba", "Ba", "O", "O", "O", "O", "O", "O", "O", "O", "O", "O", "O", "O", "O", "O", "O", "O", "O", "O", "O", "O", "O", "O", "O", "O", "O", "O", "O", "O", "O", "O", "O", "O", "O", "O", "O", "O", "O", "O", "O", "Zr", "Zr", "Zr", "Sn", "Sn", "Sn", "Sn", "Sn", "Sn", "Sn", "Zr", "Zr", "Zr", "Ba", "Ba", "Ba", "Ba", "Ba", "Ba", "Ba", "Ba", "Ba", "Ba", "Ba", "Ba", "Ba"], "cell": [[5.875, 0.0, 0.0], [0.0, 5.875, 0.0], [0.000596, 0.0, 49.949013]], "positions": [[1.473109, 1.471015, 49.946388], [1.472861, 1.471015, 8.297881], [1.473209, 1.471015, 16.598387], [4.404257, 1.47249, 8.303115], [4.404605, 1.47249, 16.603621], [1.471686, 4.40251, 49.946404], [1.471438, 4.40251, 8.297897], [1.471786, 4.40251, 16.598403], [4.402834, 4.403985, 8.303132], [4.403182, 4.403985, 16.603638], [0.003524, 5.874997, 2.079483], [0.003872, 5.874997, 10.379989], [0.00422, 5.874997, 18.680495], [2.93415, 2.937497, 2.07077], [2.934498, 2.937497, 10.371276], [2.934846, 2.937497, 18.671782], [1.466583, 1.46501, 4.152863], [1.466931, 1.46501, 12.453369], [1.467279, 1.46501, 20.753875], [4.410188, 1.466485, 4.147627], [4.410536, 1.466485, 12.448133], [4.410884, 1.466485, 20.748639], [1.46516, 4.408515, 4.152879], [1.465508, 4.408515, 12.453385], [1.465856, 4.408515, 20.753891], [4.408765, 4.40999, 4.147644], [4.409113, 4.40999, 12.44815], [4.409461, 4.40999, 20.748656], [5.871824, 3e-06, 6.221024], [5.872172, 3e-06, 14.52153], [2.941198, 2.937503, 6.229736], [2.941546, 2.937503, 14.530242], [2.941894, 2.937503, 22.830748], [0.0, 0.0, -0.0], [0.000348, 0.0, 8.300506], [0.000696, 0.0, 16.601012], [2.937848, 2.9375, 8.300506], [2.938196, 2.9375, 16.601012], [0.000174, 0.0, 4.150253], [0.000522, 0.0, 12.450759], [0.00087, 0.0, 20.751265], [2.937674, 2.9375, 4.150253], [2.938022, 2.9375, 12.450759], [2.93837, 2.9375, 20.751265], [2.937422, 5.874771, 2.075018], [2.93777, 5.874771, 10.375524], [2.938118, 5.874771, 18.67603], [0.000252, 2.937271, 2.075235], [0.0006, 2.937271, 10.375741], [0.000948, 2.937271, 18.676247], [2.937926, 0.000229, 6.225488], [2.938274, 0.000229, 14.525994], [9.6e-05, 2.937729, 6.225271], [0.000444, 2.937729, 14.525777], [0.000792, 2.937729, 22.826283], [1.478395, 1.477367, 24.911984], [1.478284, 1.477367, 33.257406], [1.478173, 1.477367, 41.602828], [4.398566, 1.477473, 24.913579], [4.398455, 1.477473, 33.259001], [4.398344, 1.477473, 41.604423], [4.397637, 1.477473, 0.000832], [1.478292, 4.397527, 24.911915], [1.478181, 4.397527, 33.257337], [1.47807, 4.397527, 41.602759], [4.398462, 4.397633, 24.91351], [4.398351, 4.397633, 33.258932], [4.39824, 4.397633, 41.604354], [4.397533, 4.397633, 0.000763], [0.001886, 1.4e-05, 27.0103], [0.001775, 1.4e-05, 35.355722], [0.001664, 1.4e-05, 43.701144], [2.937416, 2.937514, 26.987904], [2.937305, 2.937514, 35.333326], [2.937194, 2.937514, 43.678748], [1.46101, 1.460027, 29.08629], [1.460899, 1.460027, 37.431712], [1.460788, 1.460027, 45.777134], [4.41584, 1.460133, 29.084695], [4.415729, 1.460133, 37.430117], [4.415618, 1.460133, 45.775539], [1.460907, 4.414867, 29.086221], [1.460796, 4.414867, 37.431643], [1.460685, 4.414867, 45.777065], [4.415737, 4.414973, 29.084626], [4.415626, 4.414973, 37.430048], [4.415515, 4.414973, 45.77547], [5.874971, 5.874986, 22.815193], [5.87486, 5.874986, 31.160615], [5.874749, 5.874986, 39.506037], [5.874638, 5.874986, 47.851459], [2.939331, 2.937486, 31.183011], [2.93922, 2.937486, 39.528433], [2.939109, 2.937486, 47.873855], [0.000929, 0.0, 24.912747], [0.000818, 0.0, 33.258169], [0.000707, 0.0, 41.603591], [2.938429, 2.9375, 24.912747], [2.938318, 2.9375, 33.258169], [2.938207, 2.9375, 41.603591], [2.9375, 2.9375, 0.0], [0.000873, 0.0, 29.085458], [0.000762, 0.0, 37.43088], [0.000651, 0.0, 45.776302], [2.938373, 2.9375, 29.085458], [2.938262, 2.9375, 37.43088], [2.938151, 2.9375, 45.776302], [2.938346, 5.874934, 26.999086], [2.938235, 5.874934, 35.344508], [2.938124, 5.874934, 43.68993], [0.000956, 2.937434, 26.999119], [0.000845, 2.937434, 35.344541], [0.000734, 2.937434, 43.689963], [2.938512, 6.6e-05, 22.826408], [2.938401, 6.6e-05, 31.17183], [2.93829, 6.6e-05, 39.517252], [2.938179, 6.6e-05, 47.862674], [0.00079, 2.937566, 31.171797], [0.000679, 2.937566, 39.517219], [5.875568, 2.937566, 47.862641]]}, "structure_after_relaxing_A": {"symbols": ["O", "O", "O", "O", "O", "O", "O", "O", "O", "O", "O", "O", "O", "O", "O", "O", "O", "O", "O", "O", "O", "O", "O", "O", "O", "O", "O", "O", "O", "O", "O", "O", "O", "Hf", "Hf", "Hf", "Sn", "Sn", "Sn", "Sn", "Sn", "Hf", "Hf", "Hf", "Ba", "Ba", "Ba", "Ba", "Ba", "Ba", "Ba", "Ba", "Ba", "Ba", "Ba", "O", "O", "O", "O", "O", "O", "O", "O", "O", "O", "O", "O", "O", "O", "O", "O", "O", "O", "O", "O", "O", "O", "O", "O", "O", "O", "O", "O", "O", "O", "O", "O", "O", "O", "O", "O", "O", "O", "O", "Zr", "Zr", "Zr", "Sn", "Sn", "Sn", "Sn", "Sn", "Sn", "Sn", "Zr", "Zr", "Zr", "Ba", "Ba", "Ba", "Ba", "Ba", "Ba", "Ba", "Ba", "Ba", "Ba", "Ba", "Ba", "Ba"], "cell": [[5.875, 0.0, 0.0], [0.0, 5.875, 0.0], [0.000596, 0.0, 49.949013]], "positions": [[1.467975, 1.471775, 49.943598], [1.472861, 1.471015, 8.297881], [1.472346, 1.471738, 16.599455], [4.404257, 1.47249, 8.303115], [4.403686, 1.471575, 16.602317], [1.467384, 4.402276, 49.943634], [1.471438, 4.40251, 8.297897], [1.472449, 4.402969, 16.599434], [4.402834, 4.403985, 8.303132], [4.403719, 4.403001, 16.602293], [-0.00251, 5.874539, 2.074982], [0.003872, 5.874997, 10.379989], [0.001833, 5.874442, 18.680463], [2.93384, 2.937025, 2.067289], [2.934498, 2.937497, 10.371276], [2.936868, 2.937042, 18.671698], [1.464511, 1.465323, 4.148452], [1.466931, 1.46501, 12.453369], [1.466873, 1.465384, 20.752162], [4.408319, 1.465336, 4.146725], [4.410536, 1.466485, 12.448133], [4.410126, 1.465717, 20.751183], [1.464813, 4.40946, 4.148392], [1.465508, 4.408515, 12.453385], [1.466633, 4.408667, 20.752183], [4.408627, 4.408816, 4.146742], [4.409113, 4.40999, 12.44815], [4.409822, 4.408866, 20.751226], [5.872791, -4.9e-05, 6.21922], [5.872172, 3e-06, 14.52153], [2.939818, 2.937481, 6.228702], [2.941546, 2.937503, 14.530242], [2.939111, 2.937311, 22.833811], [-0.002834, -0.000172, -0.006377], [0.000348, 0.0, 8.300506], [0.000438, -0.000178, 16.600667], [2.937848, 2.9375, 8.300506], [2.93819, 2.937323, 16.601303], [-0.001182, -0.000291, 4.147531], [0.000522, 0.0, 12.450759], [0.000822, -0.000388, 20.749529], [2.936633, 2.937217, 4.147992], [2.938022, 2.9375, 12.450759], [2.938215, 2.937174, 20.753106], [2.935526, 5.874692, 2.071258], [2.93777, 5.874771, 10.375524], [2.938247, 5.874593, 18.676455], [-0.002735, 2.937199, 2.071128], [0.0006, 2.937271, 10.375741], [0.000416, 2.937159, 18.676301], [2.937322, -0.000189, 6.224083], [2.938274, 0.000229, 14.525994], [7.1e-05, 2.937349, 6.224236], [0.000444, 2.937729, 14.525777], [0.000992, 2.937195, 22.82813], [1.478098, 1.477759, 24.91277], [1.478284, 1.477367, 33.257406], [1.477398, 1.477607, 41.604376], [4.397916, 1.476826, 24.91371], [4.398455, 1.477473, 33.259001], [4.397543, 1.477438, 41.605184], [4.399062, 1.471081, -0.005009], [1.479119, 4.397663, 24.912841], [1.478181, 4.397527, 33.257337], [1.477638, 4.397794, 41.60446], [4.398927, 4.396585, 24.913541], [4.398351, 4.397633, 33.258932], [4.39776, 4.397535, 41.605102], [4.398581, 4.404027, -0.0051], [0.001342, -0.000448, 27.0109], [0.001775, 1.4e-05, 35.355722], [-0.000667, 0.000137, 43.704187], [2.937765, 2.937183, 26.987161], [2.937305, 2.937514, 35.333326], [2.936506, 2.937637, 43.680451], [1.460992, 1.459659, 29.08582], [1.460899, 1.460027, 37.431712], [1.457921, 1.460449, 45.779145], [4.415876, 1.459941, 29.085035], [4.415729, 1.460133, 37.430117], [4.412939, 1.459777, 45.779134], [1.460739, 4.414543, 29.08593], [1.460796, 4.414867, 37.431643], [1.458812, 4.415753, 45.779215], [4.415589, 4.414806, 29.085061], [4.415626, 4.414973, 37.430048], [4.41389, 4.414578, 45.779042], [5.875436, 5.874759, 22.817656], [5.875038, 5.874942, 31.160542], [5.874749, 5.874986, 39.506037], [5.871608, 5.875063, 47.860472], [2.939068, 2.937381, 31.183043], [2.93922, 2.937486, 39.528433], [2.934217, 2.937533, 47.876757], [0.000918, -0.000308, 24.914856], [0.000818, 0.0, 33.258169], [7e-05, 7.7e-05, 41.605383], [2.938435, 2.93726, 24.910937], [2.938318, 2.9375, 33.258169], [2.93762, 2.937578, 41.604409], [2.934419, 2.937289, -0.003327], [0.000785, -0.000291, 29.085944], [0.000762, 0.0, 37.43088], [-0.001746, 0.000186, 45.782181], [2.938277, 2.93721, 29.085006], [2.938262, 2.9375, 37.43088], [2.935744, 2.937693, 45.777975], [2.938422, 5.874631, 26.999285], [2.938235, 5.874934, 35.344508], [2.936891, 5.875212, 43.692152], [0.000659, 2.937135, 26.999244], [0.000845, 2.937434, 35.344541], [-0.001042, 2.937693, 43.692115], [2.938234, -0.00023, 22.828039], [2.938209, -0.000184, 31.171867], [2.93829, 6.6e-05, 39.517252], [2.935046, 0.000128, 47.866026], [0.000917, 2.937369, 31.1719], [0.000679, 2.937566, 39.517219], [5.872256, 2.937575, 47.866067]]}}, "run_times": ["r²SCAN relaxation of a strained layer in the DFT code, 4 runs (20 atoms): 31 to 35 s each on 16 vCPUs (AMD EPYC).", "r²SCAN bands and permittivity of a strained layer in the DFT code, 2 runs (20 atoms): 75 to 147 s each on 16 vCPUs (AMD EPYC, Intel Xeon).", "r²SCAN, HSE06, dielectric-dependent hybrid and spin–orbit levels of a strained layer in the DFT code, 2 runs (20 atoms): 179 to 201 s each on 16 vCPUs (AMD EPYC).", "r²SCAN relaxation of the superlattice (120 atoms): 218 s on 16 vCPUs (AMD EPYC)."]}